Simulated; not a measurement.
{"formula": "VO2F", "space_group": "P1", "property": "effective masses", "method": {"name": "r²SCAN without spin–orbit coupling or phonons, as the bare bands' conductivity masses, averaged over each edge's carriers at 300 K", "program": "The DFT code and BoltzTraP2 26.3.1", "known_error": "We have no test on bands as narrow as its holes', whose masses depend strongly on the functional, and whose real carriers often hop as small polarons, while in our tests the electrons' masses of 12 semiconductors were 8% off HSE06's."}, "notes": ["A carrier's mass is the harmonic mean over directions.", "The distance to the next band is the least at one k-point, among the states within 0.1 eV of the edge.", "Values are capped at 50 mₑ. A heavier mass is only rough, and the interpolation's noise can make it far too light.", "Coordinates of k are in the reciprocal axes of the conventional cell.", "The remaining notes are on the crystal's structure and ground state.", "The gap in r²SCAN is typically 20 to 30% too narrow, by our tests."], "structure": {"cell": {"a": 5.075, "b": 5.216, "c": 8.946, "alpha": 76.08, "beta": 75.23, "gamma": 61.53}, "sites": [["V", "1a", 0, 0, 0], ["V", "1a", 0.2032, 0.2533, 0.2524], ["V", "1a", 0.441, 0.5074, 0.5027], ["V", "1a", 0.7301, 0.7654, 0.7477], ["O", "1a", 0.037, 0.5501, 0.142], ["O", "1a", 0.1084, 0.6409, 0.6274], ["O", "1a", 0.1709, 0.9914, 0.1411], ["O", "1a", 0.3134, 0.3675, 0.3797], ["O", "1a", 0.4463, 0.7944, 0.3895], ["O", "1a", 0.5438, 0.0615, 0.6386], ["O", "1a", 0.8035, 0.8802, 0.8825], ["O", "1a", 0.9494, 0.3053, 0.8922], ["F", "1a", 0.3639, 0.7399, 0.884], ["F", "1a", 0.6067, 0.1311, 0.1283], ["F", "1a", 0.6842, 0.4855, 0.6411], ["F", "1a", 0.8699, 0.2348, 0.3912]], "relaxed_in": "r²SCAN", "starting_structure": "a calculated one from the Materials Project"}, "values": {"electron_mass_mₑ": 1.8, "electron_masses_by_direction_mₑ": {"along [011]": 0.72, "at 17° from the normal to the bc plane": 4.1, "at 26° from the normal to the ac plane": "over 50"}, "electron_density_of_states_mass_mₑ": 5.9, "effective_density_of_conduction_states_at_300_K_per_cm3": 3.6e+20, "conduction_bottom_at": "zone-boundary point k = (0, 0.5, 0.5)", "distance_to_the_next_conduction_band_eV": 0.56, "hole_mass_mₑ": 4.2, "hole_masses_by_direction_mₑ": {"at 17° from the normal to the ac plane": 2.1, "at 3° from [101]": 4.6, "at 25° from the normal to the bc plane": 37}, "hole_density_of_states_mass_mₑ": 6.3, "effective_density_of_valence_states_at_300_K_per_cm3": 3.9e+20, "valence_top_at": "Γ", "distance_to_the_next_valence_band_eV": 0.12}, "ground_state": {"method": "r²SCAN", "program": "dft", "energy_above_hull_meV_per_atom": 28, "magnetic_order": "none"}, "notes_on_the_results": {"notes": ["Electrons, whose edge lies at the zone-boundary point k = (0, 0.5, 0.5): 0.72 mₑ along [011], 4.10 at 17° from the normal to the bc plane and 370 at 26° from the normal to the ac plane, with a harmonic mean of 1.83. Their density-of-states mass, with all bands and valleys, is 5.90 mₑ. At the edge's own wavevector, the next band lies 0.82 eV higher. Among the states within 0.1 eV of the edge, that vertical distance falls to about 0.56 eV.", "The remaining notes are on the crystal's structure and ground state.", "Another structure of this formula, one from the Materials Project in space group Cc, lies 24 meV per atom below the crystal."]}, "run_times": {"this_property": ["r²SCAN single point with band energies, 5 runs (16 atoms, 60 k-points): from 15 s (bands at 132 k-points) to 30 s (bands at 320 k-points) on 16 vCPUs (AMD EPYC), summing to 2.0 min.", "BoltzTraP2, band interpolation and Boltzmann transport (16 atoms, 4 bands, 670 irreducible k-points): 9 s on 4 vCPUs (Intel Xeon).", "Together these used 33 vCPU-minutes."]}}